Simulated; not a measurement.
{"formula": "Ni3MnSe8", "space_group": "R-3m", "property": "Bader charges", "method": {"name": "r²SCAN+rVV10, with Bader's analysis of the density", "program": "our DFT code", "known_error": "In our tests on over 100 crystals, our DFT code's and VASP's mean charges of an element differed by 0.01 e in the median, and by about 0.3 e at most, in perchlorates, where our DFT code's match a calculation with all the electrons."}, "notes": ["Sites are numbered by element in the order of the structure's list, and are given only where an element's atoms differ by 0.05 e or more.", "A Bader charge is not an oxidation state: in a salt it's usually smaller, and in an alloy it also counts how the atoms share the space.", "Our own script averages the atoms' charges, and gives any maximum of the density on a bond between two like atoms of a non-metal or metalloid to those atoms.", "Electrons between the atoms, as in an electride, count as an atom's unless the density has a maximum there.", "The remaining notes are on the crystal's structure and ground state.", "Without a U, r²SCAN+rVV10 can turn an insulating sulfide or selenide with moments into a metal, as r²SCAN did GaV₄S₈ in our tests, though most such metals had no gap in HSE06 either.", "r²SCAN+rVV10 can give a metal moments that are too large, or that the real one lacks, and can choose the wrong order."], "caution": "The crystal's structure or ground state is in some doubt; see the notes after the results.", "values": {"mean_charges_e": {"Ni": 0.51, "Mn": 1.12, "Se": -0.33}, "charges_of_unlike_sites_e": {"Se1": -0.26, "Se2": -0.36}, "mean_basin_volumes_Å3": {"Ni": 10.2, "Mn": 9.9, "Se": 24.6}}, "structure": {"cell": {"a": 7.005, "c": 16.747}, "sites": [["Ni", "9d", 0.5, 0, 0.5], ["Mn", "3b", 0, 0, 0.5], ["Se", "6c", 0, 0, 0.241], ["Se", "18h", 0.163, 0.837, 0.0886]], "relaxed_in": "r²SCAN+rVV10", "starting_structure": "a calculated one from the Alexandria database"}, "ground_state": {"method": "r²SCAN+rVV10", "program": "our DFT code", "energy_above_hull_meV_per_atom": 42, "magnetic_order": "antiferromagnetic"}, "notes_on_the_results": {"notes": ["The remaining notes are on the crystal's structure and ground state.", "In its magnetic order, a distortion strains the crystal by up to 0.5% and shifts atoms by up to 0.01 Å, which is averaged out in the structure that is given."]}, "run_times": {"this_property": ["Our DFT code, r²SCAN+rVV10 single point with Bader charges (24 atoms, 216 k-points, spin-polarised): 3.1 min on 16 vCPUs (Intel Xeon)."]}}